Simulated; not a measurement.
{"material": "amorphous SiO₂/largely crystalline HfO₂ with an oxide layer of 75% Pm and 25% Pb", "family": "dipole layers between amorphous silica and largely crystalline hafnia", "design": {"dopant": "Pm", "codopant": "Pb", "share": 25}, "added_cations_1e14_per_cm2": {"Pb": 1.81, "Pm": 5.44}, "method": "Learned potentials made this structure. NEP89 quenched the two films, and PET-MAD relaxed them, and then, with every mass set to 25 u, melted the middle of the stack at 5000 K, held it at 3200 K for 4.5 ps, cooled it to 1400 K in 9 ps and then to 100 K, and relaxed it. r²SCAN in our DFT code at 500 eV (PAW, Γ point, dipole correction) then relaxed it for up to 12 steps, towards 0.12 eV/Å. Atoms tagged 0 stayed where the potentials put them, and those tagged 2 moved as one body. The undoped stacks' and crystalline oxides' values were calculated beforehand in our DFT code, with the same PAW files. A threshold shift is the vacuum step of a blank, which is the same stack with a layer of HfO₂, less this stack's. The learned potential is poor for open 4f shells, so it melted La in place of Pm, and only the DFT relaxation tells the two apart. There Pm is trivalent, with its 4f electrons held in the core, so their levels are left out of the gap.", "check_against_measurements": "This method missed its check: for six elements, differences between mean shifts were 0.32 V off, where 0.25 was allowed and predicting no change gives 0.44. That supports a large change's direction, and not its size. The other quantities are unchecked. No measured shift was compared for Pb. No measured shift was compared for Pm.", "limits": "There is no silicon channel, gate metal or fixed charge, and the layer was put at the interface by hand. The potentials have no explicit long-range electrostatics. PET-MAD's energies favour large dipoles more than r²SCAN's do, so it probably exaggerates differences between layers. The slab's free faces can set its gap. The melt's height is fixed by an assumed volume for each oxide, which the added thickness mostly repeats.", "note": "This is one small glass. Its step scatters from glass to glass by 0.6 to 1.2 V, depending on the layer, so only the mean of many is a prediction. A state's shares are as our DFT code divides it among the atoms, and another division would give other shares.", "caution": "Some of these results are doubtful; see the notes after them.", "zero_of_the_shifts": "The blank only adds HfO₂ to HfO₂, which should shift nothing, yet its vacuum step lies 0.26 ± 0.05 V from that of the stack with no layer, for an unknown cause. So the zero of these shifts is unsure by about that much, and those from the blank were mostly more negative than the measured ones.", "threshold_shift_of_all_cells_V": {"mean": -0.621, "standard_error": 0.069, "cells": 128, "mean_from_the_stack_with_no_layer": -0.356}, "r2SCAN": {"vacuum_step_hafnia_less_silica_eV": -0.523, "slab_gap_eV": 3.172, "highest_filled_state_shares": {"O": 0.73, "Si": 0.0, "Hf": 0.04, "Pm": 0.01, "Pb": 0.21}, "lowest_empty_state_shares": {"O": 0.51, "Si": 0.47, "Hf": 0.0, "Pm": 0.02, "Pb": 0.0}, "threshold_shift_V": -0.829, "largest_force_left_eV_per_angstrom": 0.371, "dopants": {"Pb": {"effective_coordination_number": 4.09, "oxygen_bond_angstrom": 2.396, "share_of_its_oxygens_on_Si": 0.12, "share_of_its_oxygens_on_Hf": 1.0}, "Pm": {"effective_coordination_number": 5.35, "oxygen_bond_angstrom": 2.361, "share_of_its_oxygens_on_Si": 0.38, "share_of_its_oxygens_on_Hf": 0.69}}, "Si_O_Si_bridges": 41, "oxygens_on_one_Si": 13, "O_O_bonds": 0}, "structure_from_the_learned_potentials": {"cell_angstrom": [10.5, 10.5, 29.0], "elements": "O O O O Si O O Si O Si O Si O O O O O Si Si O O Si Si Si O Si O O O Si O O O Si Si O O O Si O Si O O Si O Si O O Si O O O O O Si O O O O O O Si O Si Si O O O Si O O Si O O Hf O O O O O Hf O Hf Hf O O O Hf Hf O Hf Hf O O Hf Hf O O O O O O O O O Hf O O Hf Hf O O O O O O O Hf O O O Hf Hf Hf O Hf Hf O O O Hf O O O Hf O O O Hf O Hf O Hf O O O O Pm O Pb Pm O O O O Pm Pm Pb Pm O O O Pm", "tags": "1110101011001110101010100111111101010000011100000000000110011100111100011122121222121121222221111111221212212122121121211121112222122112211121221111111111111111111", "positions_angstrom": [[10.291, 8.338, 15.23], [9.742, 5.667, 12.88], [9.792, 1.226, 11.773], [5.884, 2.443, 5.392], [9.802, 2.188, 10.535], [0.564, 1.267, 5.307], [8.136, 7.964, 13.661], [8.22, 1.629, 8.192], [8.115, 7.194, 9.923], [3.218, 5.882, 10.107], [4.979, 0.571, 7.158], [3.121, 4.092, 7.575], [6.229, 9.719, 11.827], [0.785, 8.91, 10.037], [2.22, 7.999, 12.18], [8.508, 2.124, 5.153], [10.344, 9.043, 12.597], [9.2, 8.319, 5.769], [1.763, 8.249, 8.911], [8.0, 7.351, 5.163], [5.587, 0.796, 9.792], [5.835, 0.018, 8.411], [9.394, 8.922, 13.927], [1.862, 1.843, 8.669], [3.276, 1.653, 5.523], [4.462, 8.001, 8.827], [8.411, 2.045, 9.704], [3.475, 4.788, 8.961], [2.178, 6.209, 14.241], [3.024, 7.424, 13.512], [9.854, 3.769, 11.012], [1.974, 6.734, 9.455], [7.012, 6.582, 7.44], [9.01, 4.462, 12.193], [3.934, 6.487, 6.062], [3.217, 9.003, 9.076], [9.583, 1.3, 7.389], [5.411, 6.386, 5.368], [4.66, 1.943, 6.342], [0.157, 7.94, 5.12], [6.974, 6.236, 5.839], [1.835, 0.062, 11.785], [0.488, 1.894, 9.504], [7.003, 3.269, 12.806], [1.915, 0.639, 7.578], [9.534, 1.0, 5.786], [1.792, 3.168, 7.707], [2.84, 7.321, 5.203], [8.152, 7.243, 8.401], [7.395, 0.229, 8.004], [2.162, 9.77, 5.317], [4.149, 7.168, 7.504], [7.429, 4.682, 5.521], [3.195, 5.057, 6.287], [1.643, 8.293, 5.7], [4.265, 1.029, 12.027], [4.564, 6.938, 10.057], [9.048, 9.944, 5.518], [7.467, 2.858, 7.434], [7.367, 4.63, 11.857], [3.106, 5.201, 11.51], [5.733, 0.681, 11.425], [4.41, 3.12, 7.431], [1.981, 0.748, 5.932], [2.771, 1.362, 11.507], [2.925, 1.714, 9.894], [5.786, 8.898, 8.636], [4.543, 6.962, 13.151], [7.337, 3.072, 5.826], [9.196, 7.953, 7.372], [1.437, 8.235, 7.297], [1.152, 9.102, 11.649], [0.816, 9.712, 17.788], [2.53, 7.566, 17.494], [2.238, 0.505, 23.452], [0.486, 6.903, 23.876], [4.037, 3.343, 20.181], [2.242, 9.751, 21.868], [8.59, 3.258, 13.343], [5.739, 9.759, 21.864], [9.237, 0.506, 23.45], [5.739, 7.232, 22.065], [9.234, 9.096, 19.491], [5.738, 0.508, 23.448], [7.406, 8.663, 20.187], [0.612, 3.125, 20.291], [5.738, 1.982, 22.059], [8.087, 1.954, 18.532], [7.49, 8.345, 22.348], [7.489, 4.463, 23.821], [5.738, 5.758, 23.453], [0.49, 3.091, 22.35], [3.99, 4.462, 23.825], [3.588, 5.806, 19.261], [5.486, 9.73, 19.642], [9.819, 10.237, 16.486], [5.581, 4.956, 17.866], [5.961, 3.676, 13.953], [5.121, 6.838, 16.159], [1.09, 0.3, 15.413], [0.489, 4.461, 23.821], [9.239, 7.227, 22.055], [9.376, 7.05, 18.839], [7.492, 6.905, 23.875], [7.345, 3.122, 20.089], [7.489, 3.095, 22.347], [2.239, 7.224, 22.062], [7.005, 2.758, 16.963], [3.987, 8.343, 22.352], [9.446, 5.316, 19.792], [7.489, 9.713, 23.823], [0.487, 9.711, 23.819], [7.371, 5.734, 19.809], [2.239, 1.974, 22.06], [3.871, 8.356, 20.255], [3.783, 10.368, 16.593], [3.986, 6.904, 23.88], [5.854, 4.44, 19.795], [9.24, 1.977, 22.06], [9.569, 1.68, 16.914], [6.566, 0.756, 18.859], [2.212, 4.169, 19.621], [3.988, 3.094, 22.35], [3.726, 5.804, 17.118], [4.156, 4.295, 15.816], [2.26, 7.416, 19.504], [2.238, 5.754, 23.454], [5.738, 4.51, 21.866], [3.988, 1.654, 23.876], [3.99, 9.712, 23.825], [6.299, 4.27, 15.977], [7.488, 1.656, 23.874], [9.236, 9.755, 21.865], [9.437, 0.61, 19.347], [2.197, 9.354, 16.265], [9.24, 4.504, 21.864], [0.488, 1.652, 23.879], [0.963, 5.836, 19.952], [0.511, 3.194, 17.164], [9.486, 4.017, 18.258], [9.238, 5.757, 23.447], [0.651, 8.616, 20.231], [0.49, 8.34, 22.347], [2.241, 4.503, 21.869], [5.618, 8.722, 17.978], [1.971, 2.288, 18.234], [7.846, 5.51, 15.929], [6.563, 7.49, 12.024], [9.023, 10.4, 14.535], [4.342, 1.733, 17.729], [0.152, 1.69, 13.753], [0.556, 3.676, 15.252], [3.83, 0.398, 19.435], [2.168, 2.482, 12.509], [8.506, 9.197, 17.553], [3.387, 4.305, 13.549], [10.116, 5.924, 15.052], [5.395, 9.005, 15.612], [1.521, 0.608, 19.83], [1.844, 4.742, 17.597], [6.626, 1.944, 11.996], [3.117, 8.624, 14.618], [7.186, 7.082, 17.786]]}, "structure_after_r2SCAN": {"cell_angstrom": [10.5, 10.5, 29.0], "elements": "O O O O Si O O Si O Si O Si O O O O O Si Si O O Si Si Si O Si O O O Si O O O Si Si O O O Si O Si O O Si O Si O O Si O O O O O Si O O O O O O Si O Si Si O O O Si O O Si O O Hf O O O O O Hf O Hf Hf O O O Hf Hf O Hf Hf O O Hf Hf O O O O O O O O O Hf O O Hf Hf O O O O O O O Hf O O O Hf Hf Hf O Hf Hf O O O Hf O O O Hf O O O Hf O Hf O Hf O O O O Pm O Pb Pm O O O O Pm Pm Pb Pm O O O Pm", "tags": "1110101011001110101010100111111101010000011100000000000110011100111100011122121222121121222221111111221212212122121121211121112222122112211121221111111111111111111", "positions_angstrom": [[10.513, 8.587, 14.981], [9.671, 5.88, 12.594], [9.774, 1.278, 11.732], [5.884, 2.443, 5.392], [9.807, 2.226, 10.494], [0.564, 1.267, 5.307], [8.27, 8.092, 13.638], [8.22, 1.629, 8.192], [8.095, 7.258, 9.922], [3.244, 5.881, 10.114], [4.979, 0.571, 7.158], [3.121, 4.092, 7.575], [6.338, 9.915, 11.806], [0.742, 8.896, 9.939], [2.168, 7.967, 12.078], [8.508, 2.124, 5.153], [10.309, 9.153, 12.393], [9.2, 8.319, 5.769], [1.775, 8.231, 8.892], [8.0, 7.351, 5.163], [5.543, 0.838, 9.75], [5.835, 0.018, 8.411], [9.483, 9.149, 13.79], [1.862, 1.843, 8.669], [3.276, 1.653, 5.523], [4.465, 7.994, 8.829], [8.409, 2.088, 9.684], [3.469, 4.765, 8.977], [2.572, 6.45, 14.275], [3.219, 7.604, 13.296], [9.892, 3.824, 10.915], [1.999, 6.721, 9.437], [7.012, 6.582, 7.44], [8.97, 4.631, 11.961], [3.934, 6.487, 6.062], [3.221, 8.995, 9.073], [9.583, 1.3, 7.389], [5.411, 6.386, 5.368], [4.66, 1.943, 6.342], [0.157, 7.94, 5.12], [6.974, 6.236, 5.839], [1.926, 0.012, 11.611], [0.474, 1.878, 9.468], [6.889, 3.546, 12.535], [1.915, 0.639, 7.578], [9.534, 1.0, 5.786], [1.792, 3.168, 7.707], [2.84, 7.321, 5.203], [8.152, 7.243, 8.401], [7.395, 0.229, 8.004], [2.162, 9.77, 5.317], [4.149, 7.168, 7.504], [7.429, 4.682, 5.521], [3.195, 5.057, 6.287], [1.643, 8.293, 5.7], [4.257, 1.128, 12.024], [4.591, 6.911, 10.022], [9.048, 9.944, 5.518], [7.467, 2.858, 7.434], [7.363, 4.8, 11.511], [3.093, 5.263, 11.545], [5.721, 0.819, 11.38], [4.41, 3.12, 7.431], [1.981, 0.748, 5.932], [2.748, 1.381, 11.488], [2.924, 1.791, 9.888], [5.782, 8.903, 8.643], [4.725, 7.339, 12.804], [7.337, 3.072, 5.826], [9.196, 7.953, 7.372], [1.437, 8.235, 7.297], [1.154, 9.115, 11.529], [1.021, 10.07, 17.443], [2.55, 7.956, 16.973], [2.201, 0.835, 22.932], [0.448, 7.234, 23.356], [4.006, 3.713, 19.676], [2.204, 10.082, 21.348], [8.459, 3.512, 13.162], [5.702, 10.089, 21.344], [9.2, 0.836, 22.93], [5.701, 7.562, 21.545], [9.18, 9.335, 19.027], [5.701, 0.839, 22.928], [7.33, 8.957, 19.669], [0.544, 3.473, 19.781], [5.701, 2.312, 21.538], [8.038, 2.348, 17.928], [7.452, 8.676, 21.828], [7.452, 4.793, 23.301], [5.701, 6.088, 22.933], [0.453, 3.421, 21.83], [3.952, 4.792, 23.304], [3.442, 6.169, 18.707], [5.449, 10.054, 19.113], [9.892, 10.623, 16.334], [5.512, 5.412, 17.468], [5.814, 4.065, 13.599], [5.281, 6.948, 15.609], [1.078, 0.697, 15.102], [0.451, 4.791, 23.301], [9.202, 7.557, 21.535], [9.325, 7.35, 18.399], [7.454, 7.236, 23.355], [7.369, 3.399, 19.583], [7.452, 3.426, 21.827], [2.201, 7.554, 21.542], [6.889, 3.262, 16.571], [3.95, 8.674, 21.832], [9.431, 5.584, 19.312], [7.452, 10.043, 23.303], [0.45, 10.041, 23.298], [7.361, 6.012, 19.346], [2.201, 2.304, 21.54], [3.831, 8.69, 19.736], [3.846, 10.772, 16.061], [3.949, 7.234, 23.36], [5.865, 4.699, 19.277], [9.202, 2.307, 21.54], [9.503, 2.124, 16.265], [6.565, 1.06, 18.285], [2.174, 4.533, 19.13], [3.951, 3.425, 21.83], [3.619, 6.184, 16.544], [4.078, 4.455, 15.552], [2.213, 7.78, 18.968], [2.201, 6.085, 22.933], [5.701, 4.84, 21.346], [3.951, 1.984, 23.356], [3.953, 10.043, 23.305], [6.185, 4.822, 15.54], [7.45, 1.986, 23.353], [9.199, 10.085, 21.345], [9.468, 0.842, 18.509], [2.25, 9.728, 15.79], [9.202, 4.834, 21.344], [0.451, 1.982, 23.359], [0.899, 6.184, 19.468], [0.53, 3.55, 16.676], [9.466, 4.32, 17.75], [9.201, 6.087, 22.927], [0.598, 8.967, 19.746], [0.452, 8.671, 21.827], [2.204, 4.833, 21.348], [5.552, 8.972, 17.49], [1.942, 2.645, 17.771], [7.892, 5.89, 15.629], [6.734, 7.74, 11.938], [9.059, 10.614, 14.353], [4.354, 2.111, 17.245], [-0.103, 2.001, 13.666], [0.699, 4.066, 14.741], [3.803, 0.733, 18.97], [2.026, 2.446, 12.472], [8.534, 9.356, 17.063], [2.992, 4.299, 13.532], [9.93, 6.304, 14.746], [5.492, 9.332, 15.18], [1.582, 0.915, 19.34], [1.725, 5.136, 17.101], [6.561, 2.152, 11.838], [3.265, 8.927, 14.247], [7.147, 7.374, 17.432]]}, "notes_on_the_results": {"known_limit": "Where our DFT code holds a lanthanide's 4f shell in the core, it uses pslibrary's PAW files with an added f projector. That projector was set by agreement with VASP, so a repeat in VASP isn't wholly independent. "}, "run_times": ["melt and quench of 2 cells with the learned potential PET-MAD, 64 runs (163 atoms): 2,333 to 4,987 s each on 4 vCPUs (AMD EPYC, Intel Xeon).", "r²SCAN relaxation in our DFT code, 128 runs (163 atoms): 156 to 1,598 s each on 16 vCPUs (AMD EPYC, Intel Xeon).", "HSE06 single point in our DFT code, 4 runs (163 atoms): 1,265 to 1,348 s each on 16 vCPUs (AMD EPYC, Intel Xeon)."]}